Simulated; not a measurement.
{"film": "amorphous In–Ga oxide (In:Ga = 2:1)", "defect": "an oxygen vacancy", "method": "Plane-wave PAW DFT in VASP 6.6.1, with the potentials In_d, Ga_d_GW, Zn, O and H, at 450 eV, in a periodic amorphous cell of about 72 metal atoms, made self-consistent at the one k-point (¼, ¼, ¼). Each run begins with a rough one in PBEsol, which in a charged cell gives a BRMIX warning, as it starts from neutral atoms. Every run is a single point at a structure that r²SCAN relaxed in our DFT code, in a cell that a learned potential had quenched. A defect's structure is a minimum from a search about one site. It needn't be the lowest there, nor its charge the stable one. The cell has one defect for about 100 O, and a uniform background cancels any charge. Its O are matched to the perfect film's by the least movement, which also names any vacant site, and a distance from the defect is from the nearest of that site and its H. r²SCAN and LAK are meta-GGAs, and HSE06 is a screened hybrid. A hyperfine coupling, as ESR or ENDOR sees it, is between the cell's one unpaired electron and a nucleus, with the atoms at rest, scalar relativity and no spin–orbit coupling. It has an isotropic (Fermi contact) part and a dipolar one, and its principal values include both. The core's polarisation is included for O, and left out for the metals. The nuclear g-factors are 5.586 for ¹H, −0.758 for ¹⁷O, 1.231 for ¹¹⁵In, 1.344 for ⁶⁹Ga and 0.350 for ⁶⁷Zn, from PySCF's table. An atom's spin is that within its own sphere, so the atoms' spins add up to less than one, and H's small sphere holds only about 37% of a neutral H atom's. The spread is the share of the atoms over which the spin lies, by the participation ratio of their spins' sizes. The pattern's standard deviation is that in field of all the ESR lines together, resolved splittings included, from the couplings of all the cell's In, Ga and H, taken as those isotopes, over all directions, at a g of 2 and in a much greater field. It isn't one line's width, and where one nucleus gives most of it, ESR may see separate lines. In, Ga and Zn count as bonded to O within 2.65, 2.35 and 2.5 Å, and to H within 2.45, 2.2 and 2.25, and H to O within 1.3.", "film's_making": "The film is modelled by 8 cubic, periodic and stoichiometric cells of 180 atoms, with no surface and no hydrogen of their own. A learned potential cooled each from a melt, at 10 K/ps from 1,900 to 700 K, at no pressure. r²SCAN relaxed the cells to zero pressure, though a cube keeps a shear stress of about 1 GPa, and aged them: it put a vacancy (neutral, and +2) or a proton at each O, or a hydride beside each metal atom, relaxed, undid that and relaxed again, and kept any form that was over 0.04 eV lower with no O–O or metal–metal bond. A wider search can still find lower ones. A sputtered or ALD film isn't made so, and its structure may differ.", "known_errors": "Such a form is almost never the stable one, and many sites have none. Of about 2,100, 99% lay over the mean of the two neighbouring charges in HSE06, and a neutral H atom by 1.7 to 3.2 eV. In eight small radicals in r²SCAN, each element's largest principal values were on average within 3% of those of PySCF with all electrons. In another, whose spin lies in a p orbital of O, r²SCAN's isotropic part there was 50% too large, and HSE06's 4%. At a Zn with spin in its d shell, the core's term that is left out can exceed the isotropic coupling. In six defects' cells in r²SCAN, four k-points moved the largest isotropic coupling by at most 3%, though in three the gap closed, so a larger cell, which wasn't tried, might not hold the electron so. LAK's and HSE06's values are at r²SCAN's structure, and would differ at their own. No second code has repeated a film.", "lab_check": "Against the largest principal values at ten nuclei, of interstitial Zn in ZnSe, H in CaF₂, muonium in MgO and the radicals ZnH, GaO and InO, HSE06's median miss was 5%, with eight within 30%, which passes our bars of 15% and three quarters. r²SCAN's was 5%, and LAK's 6%. But the only Ga and In among them, in GaO and InO, were 46 and 68% too small in HSE06, 30 and 44% in r²SCAN, and 10 and 12% in LAK. We found no measured coupling of a vacancy, or in a film.", "series": "Hyperfine couplings: oxygen vacancies in amorphous In–Ga oxide (In:Ga = 2:1)", "cell": {"name": "cell 4, site 168", "atoms_with_no_defect": "In48 Ga24 O108", "side_Å": 13.19, "film's_density_g/cm³": 6.44}, "charge": "+1", "metals_about_the_vacant_site_in_the_perfect_film": "InGa2", "atoms_within_4_Å_of_the_defect_or_described_below,_by_their_numbers_in_this_cell,_xyz_in_Å": "the vacant site: 0.00 0.00 0.00; Ga 69: 1.27 -0.27 1.48; In 34: 1.10 -1.03 -1.46; O 145: -0.31 -1.29 1.77; Ga 71: -2.08 -0.74 1.33; O 115: -0.67 -0.51 -2.58; O 170: 2.06 1.35 1.18; Ga 55: -2.11 0.50 -1.89; O 91: -2.92 -0.05 -0.33; O 72: 0.05 -2.87 -0.85; O 87: -2.20 0.97 1.94; O 116: 0.06 3.15 0.01; O 146: 3.03 -0.34 -0.91; O 176: 2.46 -1.83 1.07; O 150: -1.84 2.25 -2.04; In 42: 0.16 2.97 -2.03; O 126: -2.66 -2.42 0.73; O 147: 1.99 0.09 -3.18; O 168: 1.94 -0.23 3.20; In 21: 1.10 -3.48 1.01; O 125: 2.30 2.63 -1.66; In 20: 2.23 3.29 0.35; In 41: -0.78 -2.46 3.61; In 23: 3.59 1.30 2.62", "about_this_form": ["This form is a minimum in r²SCAN, but not in HSE06. Relaxing it in HSE06 in our DFT code led to another structure, with a move of 0.8 Å and a formation energy about 0.1 eV lower. All values here, HSE06's included, are at r²SCAN's structure.", "In r²SCAN this form's highest filled level lies over the conduction edge or within 0.6 eV of it, so in a larger cell the band may take its electrons."], "electrons": "one more than O²⁻, OH⁻, H⁻ and H₂ need", "spin's_spread": {"r²SCAN": 0.1, "LAK": 0.083, "HSE06": 0.066}, "atom_with_the_most_spin_in_its_sphere": {"r²SCAN": "In 34", "LAK": "In 34", "HSE06": "In 34"}, "nuclei,_which_are_any_H_and_the_atoms_with_the_most_spin_or_contact_density": [{"nucleus": "¹¹⁵In of atom 34", "neighbours": "O at 2.12, 2.16, 2.20, 2.23 and 2.25 Å; nearest metal Ga at 3.04 Å", "from_the_defect_Å": 2.1, "in_the_perfect_film": "O at 2.10, 2.15, 2.17, 2.21, 2.22 and 2.26 Å; nearest metal Ga at 3.03 Å", "moved_from_there_Å": 0.1, "spin_in_s,_p_and_d": {"r²SCAN": "0.069 0.040 0.009", "LAK": "0.078 0.048 0.008", "HSE06": "0.090 0.044 0.010"}, "isotropic_coupling_MHz": {"r²SCAN": 2162, "LAK": 2281, "HSE06": 2546}, "principal_values_MHz": {"r²SCAN": [2115, 2119, 2253], "LAK": [2224, 2227, 2391], "HSE06": [2491, 2495, 2652]}}, {"nucleus": "⁶⁹Ga of atom 69", "neighbours": "O at 1.84, 1.85, 1.90 and 2.00 Å; nearest metal In at 3.03 Å", "from_the_defect_Å": 1.97, "in_the_perfect_film": "O at 1.87, 1.88, 1.91, 2.03 and 2.07 Å; nearest metal Ga at 2.90 Å", "moved_from_there_Å": 0.09, "spin_in_s,_p_and_d": {"r²SCAN": "0.027 0.023 0.009", "LAK": "0.028 0.024 0.010", "HSE06": "0.029 0.025 0.011"}, "isotropic_coupling_MHz": {"r²SCAN": 531, "LAK": 555, "HSE06": 562}, "principal_values_MHz": {"r²SCAN": [511, 516, 566], "LAK": [532, 536, 598], "HSE06": [540, 545, 600]}}, {"nucleus": "¹⁷O of atom 146", "neighbours_(and_how_many_O_each_metal_has)": "Ga at 1.86 Å (5 O), Ga at 1.89 Å (6 O), In at 2.12 Å (5 O)", "from_the_defect_Å": 3.18, "in_the_perfect_film": "Ga at 1.86 Å (5 O), Ga at 1.87 Å (6 O), In at 2.15 Å (6 O)", "moved_from_there_Å": 0.06, "spin_in_s,_p_and_d": {"r²SCAN": "0.007 0.041 0.000", "LAK": "0.007 0.044 0.000", "HSE06": "0.008 0.046 0.000"}, "isotropic_coupling_MHz": {"r²SCAN": -60.4, "LAK": -64.1, "HSE06": -69.8}, "principal_values_MHz": {"r²SCAN": [-52.3, -52.5, -76.4], "LAK": [-55.6, -55.9, -80.7], "HSE06": [-60.4, -60.6, -88.5]}}, {"nucleus": "¹⁷O of atom 115", "neighbours_(and_how_many_O_each_metal_has)": "Ga at 1.89 Å (4 O), In at 2.16 Å (5 O), In at 2.31 Å (6 O), In at 2.35 Å (6 O)", "from_the_defect_Å": 2.71, "in_the_perfect_film": "Ga at 1.88 Å (4 O), In at 2.17 Å (6 O), In at 2.27 Å (6 O), In at 2.28 Å (6 O)", "moved_from_there_Å": 0.14, "spin_in_s,_p_and_d": {"r²SCAN": "0.005 0.026 0.000", "LAK": "0.005 0.032 0.000", "HSE06": "0.006 0.026 0.000"}, "isotropic_coupling_MHz": {"r²SCAN": -48.5, "LAK": -50.4, "HSE06": -55.7}, "principal_values_MHz": {"r²SCAN": [-43.5, -43.5, -58.6], "LAK": [-44.6, -44.7, -61.9], "HSE06": [-50.1, -50.2, -66.7]}}, {"nucleus": "¹¹⁵In of atom 41", "neighbours": "O at 2.07, 2.11, 2.23, 2.26 and 2.30 Å; nearest metal Ga at 3.14 Å", "from_the_defect_Å": 4.44, "in_the_perfect_film": "O at 2.07, 2.08, 2.10, 2.15 and 2.53 Å; nearest metal In at 3.36 Å", "moved_from_there_Å": 0.17, "spin_in_s,_p_and_d": {"r²SCAN": "0.016 0.004 0.000", "LAK": "0.015 0.005 0.000", "HSE06": "0.016 0.005 0.000"}, "isotropic_coupling_MHz": {"r²SCAN": 490, "LAK": 425, "HSE06": 463}, "principal_values_MHz": {"r²SCAN": [485, 486, 499], "LAK": [420, 420, 435], "HSE06": [457, 458, 473]}}, {"nucleus": "¹¹⁵In of atom 23", "neighbours": "O at 2.06, 2.10, 2.13, 2.19 and 2.33 Å; nearest metal Ga at 3.03 Å", "from_the_defect_Å": 4.63, "in_the_perfect_film": "O at 2.05, 2.06, 2.15, 2.18 and 2.34 Å; nearest metal Ga at 3.07 Å", "moved_from_there_Å": 0.06, "spin_in_s,_p_and_d": {"r²SCAN": "0.006 0.001 0.000", "LAK": "0.006 0.001 0.000", "HSE06": "0.006 0.001 0.000"}, "isotropic_coupling_MHz": {"r²SCAN": 190, "LAK": 169, "HSE06": 177}, "principal_values_MHz": {"r²SCAN": [189, 190, 193], "LAK": [167, 168, 172], "HSE06": [175, 176, 179]}}], "ESR_pattern's_standard_deviation_mT": {"whole": {"r²SCAN": 233.3, "LAK": 241.9, "HSE06": 269.4}, "without_the_nucleus_that_adds_most": {"r²SCAN": 71.8, "LAK": 60.9, "HSE06": 65.4}}, "run_times": ["r²SCAN single point with spin, and hyperfine couplings, in VASP (179 atoms): 2,639 s on 16 vCPUs (Intel Xeon).", "LAK single point with spin, and hyperfine couplings, in VASP (179 atoms): 3,954 s on 16 vCPUs (Intel Xeon).", "HSE06 single point with spin, and hyperfine couplings, in VASP (179 atoms): 4,109 s on 32 vCPUs (AMD EPYC)."]}